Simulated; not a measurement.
{"formula": "ScTaPt2", "space_group": "Amm2", "property": "optical response and colour of a metal", "method": {"name": "r²SCAN", "program": "dft", "known_error": "In our tests on 21 metals, its reflectance near 633 nm missed the measured one by 4 percentage points in the median, but by 19 to 28 in copper, TiN and AuAl₂, and in an earlier test by 38 in VN."}, "notes": ["The spectrum is that of independent particles, without local fields or spin–orbit coupling. The free electrons' damping isn't calculated, but taken as 0.1 eV. The transitions between bands are smeared by 0.1 eV, and their lifetimes, which would smooth peaks and dips, are left out.", "A reflectance is a flat surface's at normal incidence, and the colour is that of its mirror reflection in daylight. They and ε are means over polarisations. The film is free-standing and has that mean ε, and the sunlight is AM1.5G. The sphere is far smaller than the wavelength, and a value for a range is a mean over photon energy.", "The lowest plasmon is taken as the first energy at which ε₁ rises through zero with an ε₂ under 2, or under 5 if that zero is sharp. The strongest peak of energy loss can lie far higher. Over 8 eV ε₁ often grazes zero, so the plasmon can be many eV wide, and another zero could have counted. Its energy hasn't been tested against measurement."], "structure": {"cell": {"a": 4.545, "b": 2.936, "c": 10.293}, "sites": [["Sc", "2a", 0, 0, 0], ["Ta", "2b", 0.5, 0, 0.2941], ["Pt", "2a", 0, 0, 0.7359], ["Pt", "2b", 0.5, 0, 0.5537]], "relaxed_in": "r²SCAN", "starting_structure": "a calculated one from the Alexandria database"}, "values": {"unscreened_plasma_energy_of_free_electrons_eV": 3.6, "least_unscreened_plasma_energy_over_polarisations_eV": 2.57, "polarisation_of_plasmon_and_onset": "along b", "lowest_plasmon_eV": 13.46, "interband_onset_eV": null, "reflectance_percent": {"450 nm": 47, "550 nm": 53, "633 nm": 54, "650 nm": 54}, "permittivity_at_633_nm": {"ε1": 1.6, "ε2": 22}, "interband_ε2": {"0.5 eV": 62, "0.75 eV": 40, "1 eV": 32, "1.25 eV": 30, "1.5 eV": 28, "2 eV": 22, "3 eV": 13, "5 eV": 13}, "colour_CIELAB": {"L*": 78, "a*": -1, "b*": 5, "C*": 5}, "sunlight_absorbed_by_an_opaque_piece_percent": 44, "daylight_through_a_10_nm_film_percent": 23, "width_of_hyperbolic_range_eV": 0.0, "absorption_of_a_small_sphere_in_water_um2_per_um3": {"400 to 700 nm": 14, "700 to 1350 nm": 4.2}, "mean_interband_ε2_from_800_to_2500_nm": 36}, "ground_state": {"method": "r²SCAN", "program": "dft", "energy_above_hull_meV_per_atom": 64, "magnetic_order": "none"}, "notes_on_the_results": {"notes": ["The free electrons' plasma energy is 3.60 eV (2.8 along a, 4.9 along b and 2.6 along c). The plasmon is given for light polarised along b, where the crystal conducts best. That polarisation's ε₁ first rises through zero at 3.20 eV, but with an ε₂ of 11 that is too damped to count as a plasmon. The lowest zero that is sharp, or has little loss, is the plasmon at 13.46 eV.", "Up to 8 eV, the mean ε₂ of the transitions between bands has local peaks of 66 at 0.4 eV and 14 at 4.3 eV. For light polarised along b, the ε₂ of the transitions between bands is already over 1 at 0.3 eV, the lowest energy that is looked at, so no onset is given. A clear window, in which it stays under 1 just above the plasmon, is looked for only where the plasmon lies under 5 eV.", "At 633 nm, by axis, ε is 0.76 + 22i along a, −3.4 + 26i along b and 7.3 + 19i along c. Depending on the polarisation, it reflects 55% along a, 60% along b and 48% along c, a contrast of 12 points.", "The absorption of a small sphere of it in water has no strong, clear peak between 0.5 and 5 eV, but rises to 40 μm² per μm³ by 5 eV. The sphere's plasmon needs ε₁ near −3.5 and a small ε₂.", "From 0.34 eV to 3.19 eV, ε₁ is negative for one polarisation and positive for another, and that is the widest of several such stretches. But to count as hyperbolic it has to be larger in size than ε₂ in both, and no such range is 0.05 eV wide. Within that stretch it comes nearest at 0.81 eV, where ε is 12 + 44i along a, −37 + 49i along b and 19 + 25i along c.", "The remaining notes are on the crystal's structure and ground state.", "The crystal's relaxation began in space group Pm with 4 atoms in the primitive cell, and ended within 0.03 Å of the higher symmetry of space group Amm2."]}, "run_times": {"this_property": ["r²SCAN single point with independent-particle optics (4 atoms, 896 k-points, 448-point k-mesh for the optics, 73 bands, k·p interpolation between the k-points): 79 s on 4 vCPUs (AMD EPYC)."]}}